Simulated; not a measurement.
{"property": "adsorption energy", "adsorbate": "Si2H6", "adsorbate_name": "disilane", "adsorbate_formula": "H6Si2", "surface": "θ-TaN(0001), with a full layer of NH in the places of the next N", "series": ["Adsorption of Si2H6 on NHx-ended nitrides, changing the nitride"], "definition": "The energy of the slab with one adsorbate, less those of the relaxed clean slab and the free adsorbate, so that a negative one means binding. It has no zero-point, thermal or spin–orbit term.", "method": "Plane-wave PAW DFT, with a dipole correction and Gaussian smearing of 0.2 eV, extrapolated to none. r²SCAN+rVV10 relaxed the slabs at a cutoff of 570 eV with a shifted 2×2 mesh, and their energies are single points with a shifted 3×3 mesh. rev-vdW-DF2 and vdW-DF2 each relaxed the lowest structure and its references again, with no search of its own (so a looser form may be lower in it) and with the slab scaled to its own lattice, at 510 eV (570 for vdW-DF2). The free adsorbate is in a box, at Γ with 0.01 eV of smearing. The DFT code's cutoffs are the middle of a smooth edge, and its single points have its search for lower electronic states. The slab's runs have no spin.", "slab": "The slab was cut from the bulk crystal, with 7 atomic layers, and Ta outermost on both sides. The lowest 3 are held at the bulk's places. Its cell has 48 Ta, 48 N and 12 H, and one adsorbate on one side, which is 1.12 per nm².", "search": "The learned potential PET-MAD with D3 and another learned potential proposed poses from 240 starts and 48 further moves. DFT took a few steps in 10 trials, and went on to relax 4. The search was for the whole molecule, and didn't look for its reactions, whose products may lie much lower. Starts were put in contact, so a barrier may lie between the gas and a structure here.", "known_errors": "This sort of face wasn't checked against measurements. On others r²SCAN+rVV10 mostly bound small adsorbates too strongly, with mean errors of 23% for atoms, radicals and CO on bare metals, 31% for other molecules there and 41% on bare conducting compounds. Against the RPA on its own structures, on Cu, Ru, Mo and TiN, r²SCAN+rVV10 bound molecules more strongly by 0.42 eV on average (44%, in 38 cases), and atoms and radicals by 0.45 eV (12%, in 17). rev-vdW-DF2 did so by 21% and 13%. In 70 random cases, two searches that were at least as thorough as this one differed by over 0.05 eV in five (by up to 1.2 eV, or about 50%), and in a sixth only one of them found a minimum with the molecule whole. So a lower structure is missed in a few per cent or more. In 25 cases, 1.3 to 2 times the area moved the energy by 0.02 eV on average (1%), and 0.19 at most. On ten metallic faces two more held layers moved CO's and O's energies by 0.06 eV on average (2%), and by 0.13 at most.", "notes": ["θ-TaN has the structure of WC, and isn't the usual hexagonal phase, ε. Barrier films are mostly cubic or amorphous. The full, ordered layer is an idealised ending."], "adsorption_energy_eV": {"r²SCAN+rVV10": -0.32, "rev-vdW-DF2": -0.29, "vdW-DF2": -0.31}, "agreement": "The 3 functionals agree on the sign. They span 0.03 eV, or 9% of r²SCAN+rVV10's value.", "in_r²SCAN+rVV10": {"geometry": {"about": "A bond here is a distance within 0.4 Å of the sum of two covalent radii, or 0.3 Å with H.", "binding": "No atom of it is within bonding distance of the surface, and it has no ordinary hydrogen bond.", "pair_that_comes_nearest_to_a_bond_ang": {"adsorbate Si to surface H": 2.89}, "height_of_its_lowest_Si_over_the_outermost_N_ang": 3.53, "its_most_changed_bonds_free_and_adsorbed_ang": {"Si–Si": [[2.335, 2.35]], "Si–H": [[1.485, 1.487], [1.485, 1.487], [1.485, 1.486], [1.485, 1.486]]}, "largest_move_in_the_slab_but_for_H_ang": {"N": 0.01}, "shortest_distance_to_its_periodic_images_ang": 6.58}, "parts_of_the_energy_eV": {"straining_the_slab": 0.0, "straining_the_adsorbate": 0.05, "joining_the_two_in_those_shapes": -0.37}, "rVV10's_term_within_the_whole_eV": -0.27, "bader_charges_e": {"warning": "Some basins in these runs were ill defined or lay off the nuclei, so these charges are less sure than usual.", "net_on_the_adsorbate's_atoms": 0.0}, "dipole_of_the_free_adsorbate_debye": 0.0, "work_function_clean_and_covered_eV": [2.97, 3.05], "structure": {"about": "In Å, from the slab's nearest atom, with z along the outward normal.", "cell_ang": [[10.15, 0.0, 0.0], [-5.075, 8.79, 0.0], [0.0, 0.0, 32.0]], "adsorbate": ["Si 1.86 -3.26 2.55", "H 3.17 -3.12 1.85", "H 2.13 -3.66 3.96", "H 1.09 -4.35 1.90", "Si 0.67 -1.24 2.52", "H 1.45 -0.17 1.85", "H 0.38 -0.81 3.92", "H -0.63 -1.40 1.81"], "nearest_atoms_of_the_slab": ["H 0.00 0.00 0.00", "H 2.57 -4.46 0.00", "H -0.03 -2.98 0.01", "H 2.59 -1.47 0.01", "H -2.52 -1.49 0.01", "H 0.02 -5.89 0.01", "H 5.09 -2.96 0.01", "H 2.55 1.44 0.01", "N 0.01 -0.03 -1.01", "N 2.55 -4.44 -1.01", "N 0.01 -2.97 -1.00", "N 2.55 -1.50 -1.00", "N -2.53 -1.50 -1.00", "N 5.09 -2.97 -1.00", "N 2.55 1.43 -1.00", "N 0.01 -5.90 -1.00", "H 2.55 -7.35 0.01", "H 5.09 -5.89 0.01"]}}, "as_the_other_functionals_relaxed_it": {"rev-vdW-DF2": {"lattice_longer_by_percent": 0.3, "distance_from_its_Si_to_H_ang": 2.94}, "vdW-DF2": {"lattice_longer_by_percent": 2.7, "distance_from_its_Si_to_H_ang": 3.06}}, "orbital_levels_from_the_vacuum_eV": {"about": "An empty level within 1.2 eV of the vacuum is left out.", "r²SCAN+rVV10": {"free_adsorbate": {"highest_filled": -7.5}}}, "runs_below": "They are those on the slab with its adsorbate, and any that ran out of memory. The references' had like inputs, and are left out with their warnings. The first steps were stopped after six on purpose, which the DFT code can call a failure.", "run_times": ["relaxations with a learned potential, and not DFT (116 atoms): 30 s on one shared H100.", "search for poses with the learned potential PET-MAD-S 1.6.0 and D3 (116 atoms): 1,017 s on 16 vCPUs (AMD EPYC).", "r²SCAN+rVV10 first steps from several poses in the DFT code, 3 runs (116 atoms): 1,061 to 1,399 s each on 8 vCPUs (AMD EPYC, Intel Xeon).", "r²SCAN+rVV10 relaxation, 3 runs (116 atoms): 107 to 162 s each on 8 vCPUs (AMD EPYC).", "run in the DFT code that needed more memory, 2 runs: 890 to 1,282 s each on 8 vCPUs (AMD EPYC).", "r²SCAN+rVV10 single point (116 atoms): 2,110 s on 16 vCPUs (Intel Xeon).", "r²SCAN+rVV10 single point, 3 runs (116 atoms): 785 to 1,492 s each on 8 vCPUs (AMD EPYC, Intel Xeon).", "rev-vdW-DF2 relaxation (116 atoms): 134 s on 8 vCPUs (AMD EPYC).", "rev-vdW-DF2 single point (116 atoms): 394 s on 8 vCPUs (Intel Xeon).", "vdW-DF2 relaxation (116 atoms): 444 s on 8 vCPUs (Intel Xeon).", "vdW-DF2 single point (116 atoms): 426 s on 8 vCPUs (Intel Xeon)."]}